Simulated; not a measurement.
{"formula": "Pb2MgUO6", "space_group": "P2_1/c", "property": "relaxed structure and formation energy", "method": {"name": "r²SCAN", "program": "dft", "known_error": "On compounds of Pa to Cm in our tests, with or without rVV10, it missed over 50 measured formation enthalpies by 0.07 to 0.08 eV per atom and 147 volumes by 2.2% on average."}, "notes": ["DFT took every step of the relaxation. No distortion of lower symmetry was looked for, except any that an order of spins or orbitals brings, so the crystal may be unstable against one.", "The values with spin–orbit coupling rest on a further run, with no atom moved. All the others leave it out. With Pa to Cm we haven't tested the coupling's effect on the formation energy against measurement, and it can differ much between functionals and between programs.", "The hull is built from a list of measured and predicted phases of these elements, in the same method. Most of those were relaxed by a learned potential and then loosely by DFT, which in a few left the potential's cell as it was.", "In our tests the cohesive energies of Th to Cm missed by up to 1 eV per atom.", "Without spin–orbit coupling, which lowers free atoms of Tl, Pb, Bi and Po, the cohesive energy is too high.", "A label such as O1 counts that element's sites, in the structure's order.", "The formation energy is relative to fcc Pb, hcp Mg, α-U and O₂ molecules.", "Our list of phases has no other structure of this formula, so none was compared.", "Uranium has no stable isotope, so this crystal is radioactive.", "Where empty 5f levels set the gap, that in r²SCAN can be far narrower than a hybrid functional's, and we haven't tested it against measurement.", "With spin–orbit coupling a gap in r²SCAN is usually too narrow, so it needn't be nearer the real one than the gap without."], "caution": "Some of these results are doubtful; see the notes after them.", "structure": {"cell": {"a": 5.784, "b": 5.813, "c": 10.135, "beta": 124.03}, "sites": [["Pb", "4e", 0.2256, 0.0373, 0.7414], ["Mg", "2a", 0, 0, 0], ["U", "2d", 0.5, 0, 0.5], ["O", "4e", 0.1831, 0.0218, 0.2481], ["O", "4e", 0.2226, 0.7, 0.0196], ["O", "4e", 0.3253, 0.2154, 0.028]], "relaxed_in": "r²SCAN", "before_relaxation": {"source": "a calculated one from the Materials Project", "space_group": "P2_1/c", "cell": {"a": 5.874, "b": 5.845, "c": 10.272, "beta": 124.04}, "sites": [["Pb", "4e", 0.2184, 0.0275, 0.7387], ["Mg", "2a", 0, 0, 0], ["U", "2d", 0.5, 0, 0.5], ["O", "4e", 0.1965, 0.0188, 0.2494], ["O", "4e", 0.2127, 0.6948, 0.0139], ["O", "4e", 0.3239, 0.2109, 0.0218]]}}, "values": {"formation_energy_eV_per_atom": -2.415, "energy_above_hull_meV_per_atom": 40, "cohesive_energy_eV_per_atom": 5.4, "band_gap_eV": 1.47, "gap_is_direct": false, "least_direct_gap_eV": 1.5, "density_g_per_cm3": 9.09, "volume_Å3_per_atom": 14.12, "magnetic_order": "none", "formation_energy_with_spin_orbit_eV_per_atom": -2.377, "band_gap_with_spin_orbit_eV": 1.3, "least_direct_gap_with_spin_orbit_eV": 1.31, "dimensions_of_bonding": 3, "is_polar": false, "nearest_neighbours_Å": {"U–O": 2.04, "Mg–O": 2.11, "Pb–O": 2.45}, "neighbours": {"Pb": "7 O at 2.45 to 2.91 Å [1 more O at 3.12 Å]", "Mg": "6 O (2 at 2.11, 2 at 2.12 and 2 at 2.14 Å) [MgO₆ octahedron, angles 86 to 94°]", "U": "6 O (2 at 2.04, 2 at 2.08 and 2 at 2.16 Å) [UO₆ octahedron]", "O1": "1 Mg at 2.12 Å, 1 U at 2.16 Å and 2 Pb at 2.45 and 2.58 Å", "O2": "1 U at 2.08 Å, 1 Mg at 2.11 Å and 2 Pb at 2.63 Å", "O3": "1 U at 2.04 Å, 1 Mg at 2.14 Å and 3 Pb (1 at 2.75, 1 at 2.82 and 1 at 2.91 Å)"}, "shortest_distances_of_other_pairs_Å": {"Pb–Mg": 3.37, "Pb–U": 3.46, "Pb–Pb": 3.97}, "lowest_mixture_of_other_formulas": [{"formula": "Pb3UO6", "space_group": "Pnma", "share_of_atoms": 0.5, "formation_energy_eV_per_atom": -2.119, "structure_is_from": "the Materials Project"}, {"formula": "PbUO4", "space_group": "Pbcm", "share_of_atoms": 0.3, "formation_energy_eV_per_atom": -2.671, "structure_is_from": "the Materials Project"}, {"formula": "MgO", "space_group": "Fm-3m", "share_of_atoms": 0.2, "formation_energy_eV_per_atom": -2.973, "structure_is_from": "the Materials Project"}], "energy_above_that_mixture_meV_per_atom": 40, "lower_form_from_a_second_start": {"space_group": "C2/m", "cell": {"a": 9.943, "b": 5.846, "c": 5.988, "beta": 125.68}, "sites": [["Pb", "4i", 0.2543, 0, 0.7902], ["Mg", "2a", 0, 0, 0], ["U", "2d", 0, 0.5, 0.5], ["O", "4i", 0.2581, 0, 0.3288], ["O", "8j", 0.0509, 0.2494, 0.8025]]}}, "notes_on_the_results": {"notes": ["Through its 7 O, Pb shares a face with 1 Mg, edges with 2 Pb, 1 Mg and 3 U, and corners with 6 Pb, 2 Mg and 1 U. Through its 6 O, Mg shares faces with 2 Pb, edges with 2 Pb, and corners with 4 Pb and 6 U. Through its 6 O, U shares edges with 6 Pb, and corners with 2 Pb and 6 Mg.", "Started from a learned potential's guess instead, DFT relaxes the crystal into another form, with space group C2/m and 14.14 Å³ per atom, which is 5 meV per atom lower.", "Neighbours in that form: Pb has 7 O at 2.52 to 2.99 Å [3 more O at 3.20 to 3.26 Å]. Mg has 6 O (4 at 2.12 and 2 at 2.14 Å) [MgO₆ octahedron]. U has 6 O (2 at 1.99 and 4 at 2.15 Å) [UO₆ octahedron, angles 86 to 94°]. O1 has 1 U at 1.99 Å, 1 Mg at 2.14 Å and 3 Pb (1 at 2.79 and 2 at 2.99 Å). O2 has 1 Mg at 2.12 Å, 1 U at 2.15 Å and 2 Pb at 2.52 and 2.53 Å. The shortest Pb–Mg distance is 3.42 Å, Pb–U 3.45 Å and Pb–Pb 3.89 Å.", "The other values and the later notes are of the crystal, and not of that form.", "The relaxed crystal is itself among the listed phases, one from the Materials Project, and the Materials Project or the COD lists a sample in its space group.", "No moments survive from a start with parallel spins.", "The band gap is indirect, from the zone-boundary point k = (0.5, 0.5, −0.5) to Γ. The least direct gap lies at the zone-boundary point k = (0.5, 0.5, −0.5). Here k is in the reciprocal axes of the conventional cell."]}, "run_times": {"relaxation_and_ground_state": ["r²SCAN single point, 3 runs (20 atoms): from 10 s (24 k-points) to 50 s (36 k-points, spin-polarised) on 4 vCPUs (AMD EPYC), summing to 1.8 min.", "r²SCAN single point (20 atoms, 150 k-points): 9 s on 16 vCPUs (AMD EPYC).", "r²SCAN relaxation, 5 runs (20 atoms): from 25 s (150 k-points, 2 steps) to 1.9 min (36 k-points, 22 steps) on 16 vCPUs (AMD EPYC), summing to 4.3 min.", "r²SCAN single point with band energies, 2 runs (20 atoms, 36 k-points): 12 s (bands at 36 k-points) and 20 s (bands at 96 k-points) on 16 vCPUs (AMD EPYC).", "r²SCAN+SOC single point with band energies, 2 runs (20 atoms, 24 k-points): 51 s (bands at 12 k-points) and 9.1 min (with a search for the band edges over many further k-points) on 16 vCPUs (AMD EPYC).", "Together these used 4.1 vCPU-hours."]}}